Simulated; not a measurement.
{"step": "CHNH* → CH* + NH*", "face": "NiSi(111)", "about": "Part of a network of reactions for the thermal atomic layer deposition of NiSi on itself. The slab was cut from the crystal at rev-vdW-DF2's lattice (a = 5.156, b = 3.364, c = 5.600 Å), and is 8.2 Å thick, with its lowest 57% of atoms held and Ni and Si outermost. In rev-vdW-DF2 it had the lowest surface energy, by only 1 to 3%, of 39 endings of 9 low-index faces that aren't polar, each in its smallest cell, at chemical potentials midway between those of the film's equilibria with its two neighbouring solids. In rev-vdW-DF2's tests of this slab with Cl, CO and an adatom, a finer k-mesh than the energies' moved an energy of adsorption by up to 0.01 eV (0.8%), a wider cell (where the site was the same) by 0.009 eV (0.7%), and more held layers by 0.03 eV (2.3%), where the percentages are of those energies' mean size.", "method": "Plane-wave PAW DFT in our DFT code. rev-vdW-DF2 made the structures and vibrations, from starts that learned potentials proposed, and r²SCAN+rVV10, optB88-vdW and RPBE are single points on those structures. optB88-vdW is close kin to rev-vdW-DF2, so their agreement shows little, and RPBE has no dispersion, so it binds large fragments too weakly. A star marks what is adsorbed. Each fragment is alone in its cell on a clean face, where a film that grows is crowded and rough. Energies are electronic, with no zero-point energy unless they say so. The slab is Ni42Si48, with its lowest 51 atoms held, in a cell of 1.16 nm² by 22.5 Å, with a dipole correction. Its k-mesh is 2×2 shifted for structures and 3×3 shifted for energies, which are extrapolated from a Gaussian smearing of 0.2 eV. Each energy had a search for lower electronic states. rev-vdW-DF2's also tested for a magnet, and the other methods have spin only where it found one. Wavenumbers are with the slab held still, so by the reduced mass the stretch of a bond to one of its atoms is too low, by up to about half where that atom is much the lighter. Reactants and products are each at their lowest found, and apart, from runs that aren't among those timed here. Atoms count as bonded within 1.22 times the sum of their covalent radii plus 0.1 Å, and hollows of different stacking aren't told apart.", "search": "The learned potential PET-MAD began 18 scans and 40 guesses with the bonds half made, and refined the lowest, which it also tried at 24 other places. Another learned potential climbed from 32 copies of the lowest tops. DFT tried 2 of the lowest paths, and a lower one may exist. Moves between sites and conformers are taken to be faster than the step. One calculator jumped between all these structures, which is the likely cause of any warning on its trajectory's energy.", "known_errors": ["Against 15 barriers of small molecules on Ru, Rh, Ir and NiAl, derived from measurements (three are those of functionals that match molecular beams, one of them RPBE), the mean absolute error was 0.41 eV (46% of the mean size) in rev-vdW-DF2, 0.50 (55%) in r²SCAN+rVV10, 0.35 (39%) in optB88-vdW and 0.16 (18%) in RPBE. On average rev-vdW-DF2 put the 7 from the gas 0.56 eV (77%) too low, the 5 splittings on the surface 0.29 eV (31%) too low and the 3 recombinations 0.28 eV (22%) too high. In rev-vdW-DF2, 29 differences between them of over 0.2 eV (0.87 on average) were 58% off, and 86% had the right sign. So rev-vdW-DF2 missed our pass mark (0.2 eV and 25%, with differences under 50% off and 85% right in sign). RPBE met it. Trends between faces are barely tested. No measured case had a halogen, a precursor or a large ligand, or was on Mo or a silicide.", "A random 162 steps were searched again on PET-MAD alone, about three times as hard and from another seed. In rev-vdW-DF2 its top was over 0.1 eV lower (about 14% of a typical barrier) in 24, and that much higher in 11. Only 10 of the lower ones were converged saddles that lead to the products, and those were at most 0.5 eV lower.", "As a test of the program alone, VASP made r²SCAN+rVV10 single points on the same structures for 1099 steps of smaller fragments without spin. Its barriers differed from our DFT code's by a mean 0.004 eV (0.6% of their mean size), and by at most 0.03."], "outcome": "The top is a saddle that was converged on DFT's forces, with a negative curvature along its mode. DFT relaxations from its two sides gave the structures before and after it. Those could stop at 0.05 eV/Å, so either may be a shelf and no true minimum.", "top_above_the_reactants_eV": {"rev-vdW-DF2": 1.04, "r²SCAN+rVV10": 1.01, "optB88-vdW": 1.01, "RPBE": 1.06, "range": "0.05 eV, 5% of their mean size (0.03 eV without RPBE)"}, "reaction_energy_eV": {"rev-vdW-DF2": -0.38, "r²SCAN+rVV10": -0.51, "optB88-vdW": -0.42, "RPBE": -0.44, "range": "0.13 eV, 30% of their mean size (0.13 eV without RPBE)", "signs": "agree"}, "rates": {"about": "By transition-state theory, at kT/h over the highest in free energy of the top and the two sides, with no tunnelling, diffusion or count of equivalent paths. Where two fragments meet, a constant is per site, and is to be multiplied by both coverages. The adsorbate's atoms vibrate harmonically on a rigid slab, with imaginary modes and those under 50 cm⁻¹ raised to that, which understates the entropy of what is loosely bound.", "°C": [200, 300, 400], "forward": {"rev-vdW-DF2_zero_point_change_to_the_top_eV": -0.1, "rev-vdW-DF2_prefactor_over_the_top_at_300_°C_per_s": "1.4e+13", "log10_rate_constant_per_s": {"rev-vdW-DF2": [3.0, 4.9, 6.2], "r²SCAN+rVV10": [3.3, 5.1, 6.4], "optB88-vdW": [3.4, 5.2, 6.4], "RPBE": [2.8, 4.7, 6.0], "range": [0.6, 0.5, 0.4], "range_without_RPBE": [0.4, 0.3, 0.2]}}, "backward": {"rev-vdW-DF2_zero_point_change_to_the_top_eV": -0.02, "rev-vdW-DF2_prefactor_over_the_top_at_300_°C_per_s": "6.4e+12", "log10_rate_constant_per_s": {"rev-vdW-DF2": [-2.2, 0.5, 2.3], "r²SCAN+rVV10": [-3.2, -0.4, 1.6], "optB88-vdW": [-2.2, 0.5, 2.3], "RPBE": [-3.1, -0.3, 1.7], "range": [1.0, 0.9, 0.7], "range_without_RPBE": [1.0, 0.9, 0.7]}}}, "in_rev-vdW-DF2": {"apart": {"CHNH*": "C to 2 Si; N to 1 Ni and 1 Si", "CH*": "C to 1 Ni and 3 Si", "NH*": "N to 2 Si"}, "along_the_path": {"before": {"eV_against_the_top_on_the_structures_mesh": -0.93, "parting_C1–N3_Å": 1.48, "bonded": "C to 1 Ni and 1 Si; N to 2 Si"}, "top": {"eV_against_the_top_on_the_structures_mesh": 0.0, "parting_C1–N3_Å": 2.16, "bonded": "C to 1 Ni and 2 Si; N to 2 Si"}, "after": {"eV_against_the_top_on_the_structures_mesh": -0.86, "parting_C1–N3_Å": 3.2, "bonded": "C to 1 Ni and 2 Si; N to 2 Si"}}, "at_the_top": {"bonds_to_the_slab_Å": {"C1–Si(s)": [1.86, 2.35], "C1–Ni(s)": [1.92], "N3–Si(s)": [1.81, 1.81]}, "own_bonds_Å": {"C1–H2": 1.1, "N3–H4": 1.02}, "bader_charge_e": -2.18, "bader_charges_e": {"C1": -0.94, "H2": 0.07, "N3": -1.7, "H4": 0.39}, "work_function_eV": {"clean": 4.92, "with_it": 4.49}, "d_band_centre_of_the_bonded_atoms_when_clean_eV": -1.9, "largest_move_of_a_slab_atom_Å": 0.54, "wavenumbers_cm-1": "430i 250 421 518 528 549 610 804 883 926 3038 3416", "structure_Å": "C1 0.00 0.00 0.62; H2 -0.08 -0.03 1.72; N3 2.01 0.77 0.77; H4 2.16 0.86 1.77; Si(s) 0.29 -1.50 -0.43; Ni(s) -0.75 1.38 -0.47; Si(s) -2.22 -0.35 -0.04; Si(s) 1.44 2.13 -0.29; Si(s) 3.21 -0.09 -0.28"}}, "run_times": ["a search for a fragment's poses with the learned potential PET-MAD (94 atoms): 216 s on 16 vCPUs (AMD EPYC).", "a search for a step's saddles with the learned potential PET-MAD (94 atoms): 349 s on 16 vCPUs (AMD EPYC).", "rev-vdW-DF2 search for a saddle and its ends in our DFT code, with the learned potential PET-MAD choosing the steps (94 atoms): 716 s on 16 vCPUs (AMD EPYC).", "rev-vdW-DF2 relaxation of a slab in our DFT code (90 atoms): 40 s on 16 vCPUs (AMD EPYC).", "rev-vdW-DF2 single point on a slab in our DFT code, with a search for lower electronic states, 3 runs (90 to 94 atoms): 17 to 381 s each on 16 vCPUs (AMD EPYC).", "r²SCAN+rVV10 single point on a slab in our DFT code, with a search for lower electronic states, 2 runs (90 to 94 atoms): 106 to 179 s each on 16 vCPUs (AMD EPYC).", "optB88-vdW single point on a slab in our DFT code, with a search for lower electronic states, 2 runs (90 to 94 atoms): 37 to 82 s each on 16 vCPUs (AMD EPYC).", "RPBE single point on a slab in our DFT code, with a search for lower electronic states, 2 runs (90 to 94 atoms): 27 to 41 s each on 16 vCPUs (AMD EPYC).", "searches for saddles and their ends with a learned potential, and not DFT (94 atoms): 5 s on one shared H100.", "rev-vdW-DF2 force constants of an adsorbate by finite differences in our DFT code (94 atoms): 492 s on 16 vCPUs (AMD EPYC)."]}